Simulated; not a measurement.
{"title": "Selective deposition: the packing of a layer of EtOH [ethanol] on bare Mo(110)", "series": [{"series": "Selective deposition: a layer of EtOH [ethanol] on each surface", "what_changes": "the surface"}, {"series": "Selective deposition: a layer of each inhibitor on bare Mo(110)", "what_changes": "the inhibitor"}], "layer": "a layer of C₂H₅O from EtOH, held by O–Mo bonds", "equation": "EtOH → C₂H₅O* + ½ H₂", "notation": "A star marks what is bound to the surface.", "method": {"slab": "The slab was cut from the bulk crystal, with 4 atomic layers. The lowest 2 are held at the bulk's places. Its pattern was then repeated in a wider cell. For this record DFT relaxed all but the 44 held atoms of the slab's 88 (Mo₈₈), in a periodic cell of 12.96 by 13.34 Å at 117° (1.54 nm²) that is 25 Å high.", "dft": "Plane-wave PAW DFT, with a cutoff of 540 eV (around which the plane waves fade out), a 2×2 mesh of k-points shifted from Γ by 0.5 and 0.5 of a step, Gaussian smearing of 0.2 eV and a dipole correction. Each gas is one molecule in a box, at the same cutoff. Structures were converged on r²SCAN+rVV10's own forces, nearly always to 0.04 eV/Å, and to 0.1 unless a doubt says otherwise, by our optimiser, in which a learned potential only chooses the next point. Each energy is then a single point with a search for lower electronic states, magnetic ones included. The values in optB88-vdW, rev-vdW-DF2 and RPBE are such single points on r²SCAN+rVV10's structures, and not those methods' own minima or saddles. RPBE has no dispersion term, so can put a state that dispersion binds, as it does a large adsorbed molecule, far too high.", "form": "Its form is the product of a first reaction on the clean face: scission of its O–H bond. Our rule on r²SCAN+rVV10's rates picked it as the likeliest to last, of the forms that were calculated. The hydrogen that it leaves on the face is taken to go as H₂, with no barrier calculated. The fragment may well go on to lose more, which this layer leaves out.", "search": "Molecules were added one at a time, from 981 starts in all, which the potential PET-MAD (PET-MAD-S 1.6, learned from r²SCAN without spin), with D3(BJ) added, relaxed and ranked. The molecules could change their sites, and evenly spaced starts were tried too. The best were also annealed from 450 K with a second learned potential. At each listed coverage DFT took a few steps from the best few of each search, and relaxed the lowest. A lower packing may exist.", "lower_forms": "In r²SCAN+rVV10, the search for a precursor's reactions on this layer found the layer with a hole 0.29 eV lower. In r²SCAN+rVV10, the search for a molecule's loss from this layer found the cell with 9 molecules 0.27 eV lower. DFT relaxed each such form, in which molecules or protons have moved. The energies below are the lowest forms', but the structures, their other properties and the run times are the first search's. RPBE wasn't run on all those forms, so some energies lack it."}, "known_errors": ["This method's transition states missed our check against measurements: r²SCAN+rVV10 put 18 of 19, mostly of small molecules on silicon and metals, lower against the gas than experiments do, and was off by 0.38 eV on average (76% of their mean size, or 3.7 decades in a rate at 250 °C), and rev-vdW-DF2 by 0.30 eV (59%). A second check judged r²SCAN+rVV10's mean errors by pass marks that we fixed beforehand. Its measurements are mostly of small molecules, and its desorptions mostly of weakly bound ones, near 200 K. The 55 free-energy barriers to desorption from metals were 22% off, mostly too high, which passes, but is no better than guessing one value for all (rev-vdW-DF2 was 30% off, mostly too low, and misses). Without Au and Ag r²SCAN+rVV10's error is 32%, which would miss. The 31 on bare oxides and graphite were 18% off, which passes (rev-vdW-DF2 was 29% off, and misses). The 20 prefactors of desorption were 1.5 decades off, mostly too high, which only just passes, but is no better than guessing one value for all. The 16 free-energy barriers to a first reaction on metals were 26% off, mostly too low, which misses (rev-vdW-DF2 was 26% off, mostly too low, and misses). The 14 free-energy barriers to a layer's decomposition on metals were 51% off, mostly too high, which misses, and is no better than guessing one value for all (rev-vdW-DF2 was 50% off, and misses). The worst was four times too high, in a perfect layer that left its fragments no free site, and 3 more layers gave no value. The 10 chances that a precursor reacts at a collision were 4.2 decades off, too high in 8, which misses, and is no better than guessing one value for all (rev-vdW-DF2 was 4.0 decades off, too high in 8, and misses). About half of those references are our estimates from the dose that saturates a face, whereas the calculation is for its best site. The 12 chances that H₂ or CH₄ reacts at a collision with a metal were 1.6 decades off, too high in 12, which passes (rev-vdW-DF2 was 1.0 decades off, too high in 10, and passes). The 43 full layers' densities were 27% off, which misses. On metals the outcome was right for 42 of 43 molecules that react on heating, and 18 of 27 that leave whole, which misses. Another 5 of its slowest cases hadn't ended. No rate was checked for a precursor of Mo, Ru or Hf, on a native oxide, or for any precursor on a layer.", "Of 30 random early layers that were searched again, twice as hard and from another seed, 28 (nine on conductors) were compared in r²SCAN+rVV10, as the other two had since been given another form. The full layer's count changed in 10 (36%), by one molecule in seven and by two in three, so its density is rough. At the same coverage the mean energy of adding moved by 0.05 eV on average (4% of its mean size), either way. The first molecule's moved by over 0.1 eV in five, and by 0.69 eV (32%) at most.", "Every molecule takes one form, that of the first on the clean face, and counts only if it lies about as close to the face as that. Later reactions, such as further bonds to the face or cross-links, are left out, as are the barriers to adding each molecule. The cell holds a whole number of molecules, so the density comes in steps of 0.65 per nm². A real layer has disorder and gaps that so small a cell can't show.", "Energies are electronic ones, extrapolated to no smearing, with no zero-point, thermal or entropy terms and no spin–orbit coupling. They hold for this slab and coverage, and the slab's size wasn't varied for this case.", "These are calculated steps on ideal slabs, and no forecast of whether or where a film grows, even where the methods agree. A rule that we built on such steps called 22 of 50 published cases of selective deposition rightly (44%), where always saying “no selectivity” gets 25."], "coverages": {"about": "An energy of adding is the equation's, for each molecule that was added since the row before, and is negative where that is favourable. Heights are those of each molecule's top atom above the clean face's four highest heavy atoms. The hidden share and the widest opening (a circle's diameter) are of the molecules' van der Waals spheres, seen from straight above. The spacing is the mean distance to the nearest molecule's foot. Charges are Bader's, for each molecule's largest fragment. All but the energies are r²SCAN+rVV10's.", "in_order": [{"molecules": 0, "per_nm2": 0.0, "dipole_e_Å": 0.1, "work_function_eV": 4.76}, {"molecules": 1, "per_nm2": 0.7, "energy_of_adding_eV": {"r²SCAN+rVV10": -2.02, "rev-vdW-DF2": -1.87, "optB88-vdW": -1.95, "RPBE": -0.97}, "bonds_to_the_face": {"O–Mo": {"for_each_molecule": 3.0, "mean_Å": 2.18}}, "heights_Å": [4.5], "spacing_Å": 13.0, "hidden_share": 0.12, "widest_opening_Å": 10.2, "charge_e": -0.65, "dipole_e_Å": 0.49, "work_function_eV": 4.31}, {"molecules": 2, "per_nm2": 1.3, "bonds_to_the_face": {"O–Mo": {"for_each_molecule": 3.0, "mean_Å": 2.19}}, "heights_Å": [4.5, 4.6], "spacing_Å": 3.2, "hidden_share": 0.23, "widest_opening_Å": 8.8, "charge_e": -0.65, "dipole_e_Å": 0.81, "work_function_eV": 3.93}, {"molecules": 4, "per_nm2": 2.6, "bonds_to_the_face": {"O–Mo": {"for_each_molecule": 3.0, "mean_Å": 2.19}}, "heights_Å": [4.5, 4.5, 4.6, 4.6], "spacing_Å": 4.2, "hidden_share": 0.47, "widest_opening_Å": 7.7, "charge_e": -0.68, "dipole_e_Å": 1.35, "work_function_eV": 3.28}, {"molecules": 5, "per_nm2": 3.3, "bonds_to_the_face": {"O–Mo": {"for_each_molecule": 3.0, "mean_Å": 2.2}}, "heights_Å": [4.5, 4.5, 4.6, 4.6, 4.6], "spacing_Å": 4.2, "hidden_share": 0.59, "widest_opening_Å": 4.7, "charge_e": -0.69, "dipole_e_Å": 1.57, "work_function_eV": 3.01}, {"molecules": 7, "per_nm2": 4.6, "bonds_to_the_face": {"O–Mo": {"for_each_molecule": 3.0, "mean_Å": 2.21}}, "heights_Å": [4.5, 4.5, 4.5, 4.6, 4.6, 4.7, 4.7], "spacing_Å": 3.5, "hidden_share": 0.81, "widest_opening_Å": 2.0, "charge_e": -0.7, "dipole_e_Å": 1.93, "work_function_eV": 2.57}, {"molecules": 8, "per_nm2": 5.2, "bonds_to_the_face": {"O–Mo": {"for_each_molecule": 2.9, "mean_Å": 2.2}}, "heights_Å": [4.5, 4.5, 4.5, 4.6, 4.6, 4.6, 4.7, 4.9], "spacing_Å": 3.4, "hidden_share": 0.9, "widest_opening_Å": 1.6, "charge_e": -0.69, "dipole_e_Å": 2.04, "work_function_eV": 2.45}, {"molecules": 9, "per_nm2": 5.9, "is": "the full layer", "energy_of_adding": "In r²SCAN+rVV10 it's -0.74 eV between the first search's packings, and -1.00 between the lowest forms found. What lowered one of the two cells may lower the other too, so it probably lies between those.", "bonds_to_the_face": {"O–Mo": {"for_each_molecule": 2.9, "mean_Å": 2.21}}, "heights_Å": [4.4, 4.4, 4.5, 4.6, 4.6, 4.7, 4.7, 4.8, 4.9], "spacing_Å": 3.2, "hidden_share": 0.95, "widest_opening_Å": 1.1, "charge_e": -0.69, "dipole_e_Å": 2.14, "work_function_eV": 2.32}, {"molecules": 10, "per_nm2": 6.5, "is": "one more than the full layer", "energy_of_adding": "In r²SCAN+rVV10 it's -0.49 eV between the first search's packings, and -0.23 between the lowest forms found. What lowered one of the two cells may lower the other too, so it probably lies between those.", "bonds_to_the_face": {"O–Mo": {"for_each_molecule": 2.7, "mean_Å": 2.2}}, "heights_Å": [4.3, 4.4, 4.5, 4.6, 4.6, 4.6, 4.8, 4.9, 4.9, 5.1], "spacing_Å": 3.0, "hidden_share": 0.98, "widest_opening_Å": 0.8, "charge_e": -0.68, "dipole_e_Å": 2.14, "work_function_eV": 2.33}]}, "full_layer": {"criterion": "By our own criterion the layer is full once further molecules would each gain over 1.3 eV less than the first, on average. That is, roughly and within bounds of our own, how much more weakly a molecule could bind and still be taken up and stay at 200 °C.", "molecules": 9, "per_nm2": 5.9, "count_by_each_method_among_the_listed_coverages": {"r²SCAN+rVV10": 9, "rev-vdW-DF2": 9, "optB88-vdW": 9, "RPBE": 8}}, "values": [{"quantity": "the energy of adding the first molecule", "eV": {"r²SCAN+rVV10": -2.02, "rev-vdW-DF2": -1.87, "optB88-vdW": -1.95, "RPBE": -0.97}, "agreement": "The slab's 3 methods with dispersion agree on the sign, and span 0.15 eV, or 7% of r²SCAN+rVV10's value. RPBE, without dispersion, has the same sign as r²SCAN+rVV10."}, {"quantity": "the mean energy of adding a molecule, up to the full layer", "eV": {"r²SCAN+rVV10": -1.72, "rev-vdW-DF2": -1.57, "optB88-vdW": -1.69, "RPBE": -0.5}, "agreement": "The slab's 3 methods with dispersion agree on the sign, and span 0.15 eV, or 9% of r²SCAN+rVV10's value. RPBE, without dispersion, has the same sign as r²SCAN+rVV10."}], "notes": ["On a 3×3 mesh of k-points, r²SCAN+rVV10 moves the first molecule's energy by +0.00 eV (0%).", "On a 3×3 mesh of k-points, r²SCAN+rVV10 moves the full layer's mean energy by +0.00 eV (0%)."], "structure": {"about": "The full layer as r²SCAN+rVV10 relaxed it, in Å, without the hydrogens on carbon. The vacuum lies along +z.", "cell_in_the_plane": [[12.96, 0.0], [-6.1, 11.86]], "molecules": ["C 9.11 5.54 16.11; C 7.76 5.97 15.58; O 7.74 5.94 14.15", "C 6.32 11.73 16.62; C 5.32 11.87 15.48; O 5.68 11.20 14.28", "C 0.40 3.37 16.19; C -0.69 4.10 15.46; O -0.39 4.26 14.07", "C -3.47 9.11 16.10; C -4.78 9.36 15.39; O -4.83 8.78 14.08", "C 3.86 2.66 16.25; C 3.28 1.50 15.47; O 3.60 1.59 14.08", "C 0.92 7.11 16.36; C -0.21 7.49 15.44; O 0.04 7.15 14.08", "C 7.21 -1.23 16.07; C 5.92 -0.67 15.50; O 5.99 -0.55 14.07", "C 4.41 8.31 16.11; C 4.36 6.92 15.51; O 4.46 6.99 14.08", "C 7.54 2.39 16.09; C 8.89 2.10 15.49; O 9.02 2.62 14.16"], "atoms_of_the_face_that_they_are_bonded_to": "Mo 6.09 6.37 12.72; Mo 4.19 11.19 12.64; Mo 3.84 8.57 12.63; Mo 3.40 5.82 12.64; Mo 7.94 1.65 12.59; Mo 1.58 10.84 12.64; Mo 1.21 8.13 12.56; Mo 0.81 5.43 12.74; Mo 5.38 1.13 12.73; Mo -1.19 10.21 12.58; Mo -1.54 7.51 12.62; Mo -1.91 4.83 12.57; Mo 3.11 3.24 12.62; Mo 2.56 0.49 12.60; Mo -3.72 9.78 12.57; Mo 8.87 7.05 12.71; Mo 8.40 4.39 12.73; Mo 0.25 2.70 12.62; Mo 0.01 0.13 12.68; Mo 6.54 9.16 12.59; Mo 10.56 2.19 12.58"}, "run_times": ["search for a layer's packing with the learned potential PET-MAD and D3(BJ), 14 runs (96 to 200 atoms): 224 to 1,167 s each on 32 vCPUs (AMD EPYC, Intel Xeon).", "r²SCAN+rVV10 relaxation, with the learned potential PET-MAD choosing the steps, 4 runs (88 to 152 atoms): 86 to 548 s each on 16 vCPUs (AMD EPYC).", "r²SCAN+rVV10 single point, with a search for lower electronic states, 15 runs (88 to 192 atoms): 847 to 1,824 s each on 16 vCPUs (AMD EPYC, Intel Xeon).", "anneals by molecular dynamics, and relaxations with a learned potential, and not DFT, 11 runs (96 to 192 atoms): 45 to 142 s each on one shared H100.", "r²SCAN+rVV10 start of a relaxation, with the learned potential PET-MAD choosing the steps, 54 runs (96 to 192 atoms): 144 to 669 s each on 16 vCPUs (AMD EPYC, Intel Xeon).", "r²SCAN+rVV10 relaxation of a molecule in the DFT code, with the learned potential PET-MAD choosing the steps, 2 runs (2 to 9 atoms): 11 to 31 s each on 8 vCPUs (AMD EPYC).", "r²SCAN+rVV10 single point of a molecule in the DFT code, with a search for lower electronic states, 2 runs (2 to 9 atoms): 17 to 20 s each on 8 vCPUs (AMD EPYC).", "search for a layer's weakest molecule with the learned potential PET-MAD and D3(BJ) (160 atoms): 91 s on 16 vCPUs (AMD EPYC).", "rev-vdW-DF2 single point, with a search for lower electronic states, 10 runs (88 to 168 atoms): 647 to 808 s each on 16 vCPUs (AMD EPYC, Intel Xeon).", "optB88-vdW single point, with a search for lower electronic states, 10 runs (88 to 168 atoms): 583 to 784 s each on 16 vCPUs (AMD EPYC).", "RPBE single point, with a search for lower electronic states, 10 runs (88 to 168 atoms): 581 to 854 s each on 16 vCPUs (AMD EPYC).", "rev-vdW-DF2 single point of a molecule in the DFT code, with a search for lower electronic states, 2 runs (2 to 9 atoms): 14 to 18 s each on 8 vCPUs (AMD EPYC).", "optB88-vdW single point of a molecule in the DFT code, with a search for lower electronic states, 2 runs (2 to 9 atoms): 14 to 16 s each on 8 vCPUs (AMD EPYC).", "RPBE single point of a molecule in the DFT code, with a search for lower electronic states, 2 runs (2 to 9 atoms): 9 to 15 s each on 8 vCPUs (AMD EPYC).", "r²SCAN+rVV10 single point, with a search for lower electronic states, 2 runs (96 to 160 atoms): 1,161 to 2,597 s each on 32 vCPUs (Intel Xeon)."]}